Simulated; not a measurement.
{"formula": "Na2PbP2O7", "space_group": "P-1", "property": "band gap under pressure", "method": {"name": "r²SCAN, from cells of slightly less and more volume with the shape and atoms relaxed, at 0 K", "program": "dft", "known_error": "In our tests of r²SCAN on nine mostly stiff crystals without moments, the gap's dE/d ln V was on average 1.0 eV from the measured one and its dE/dP 7 meV per GPa, though a soft crystal's error per GPa can be many times that."}, "notes": ["The slopes leave out spin–orbit coupling, which can change them.", "The remaining notes are on the crystal's structure and ground state.", "The gap in r²SCAN is typically 20 to 30% too narrow, by our tests.", "With spin–orbit coupling a gap in r²SCAN is usually too narrow, so it needn't be nearer the real one than the gap without."], "values": {"gap_slope_with_pressure_meV_per_GPa": 28.7, "gap_slope_with_log_volume_eV": -1.16, "least_direct_gap_slope_with_log_volume_eV": -1.21, "hydrostatic_bulk_modulus_GPa": 40.6}, "structure": {"cell": {"a": 5.502, "b": 6.915, "c": 9.371, "alpha": 105.9, "beta": 96.77, "gamma": 108.7}, "sites": [["Na", "2i", 0.0909, 0.2856, 0.4927], ["Na", "2i", 0.3488, 0.6325, 0.2711], ["Pb", "2i", 0.1378, 0.1306, 0.8732], ["P", "2i", 0.2512, 0.6374, 0.8589], ["P", "2i", 0.4776, 0.8602, 0.6577], ["O", "2i", 0.0143, 0.6941, 0.8168], ["O", "2i", 0.2163, 0.4076, 0.7605], ["O", "2i", 0.2357, 0.0258, 0.342], ["O", "2i", 0.3257, 0.0134, 0.6748], ["O", "2i", 0.332, 0.6553, 0.5241], ["O", "2i", 0.3441, 0.6793, 0.027], ["O", "2i", 0.4962, 0.7978, 0.8137]], "relaxed_in": "r²SCAN", "starting_structure": "a measured one from the Crystallography Open Database"}, "ground_state": {"method": "r²SCAN", "program": "dft", "energy_above_hull_meV_per_atom": 0, "band_gap_eV": 4.82, "band_gap_with_spin_orbit_eV": 4.49, "magnetic_order": "none"}, "notes_on_the_results": {"notes": ["With 2% less and more volume (steps of 0.02 in ln V), and the shape and atoms relaxed, the pressure changes by +0.85 and −0.77 GPa, which is a bulk modulus of 40.6 GPa. Each 1% of volume changes a by 0.38%, b by 0.36% and c by 0.41%, and the angles too.", "The r²SCAN gap changes by +25 meV when squeezed and by −22 meV when stretched, so dE/d ln V is −1.16 eV and dE/dP is 28.7 meV per GPa.", "The least direct gap changes by +27 meV when squeezed and by −22 meV when stretched, so its dE/d ln V is −1.21 eV and its dE/dP is 29.8 meV per GPa."]}, "run_times": {"this_property": ["r²SCAN relaxation in a fixed cell, 9 runs (24 atoms, 140 k-points): from 34 s (4 steps) to 69 s (8 steps) on 16 vCPUs (AMD EPYC), summing to 8.1 min.", "r²SCAN single point with band energies, 3 runs (24 atoms, bands at 69 k-points): from 13 s (40 k-points) to 18 s (36 k-points) on 16 vCPUs (AMD EPYC), summing to 44 s.", "Together these used 2.3 vCPU-hours."]}}